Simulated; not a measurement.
{"formula": "AgTe2Se", "space_group": "R3m", "property": "Bader charges", "method": {"name": "r²SCAN+rVV10, with Bader's analysis of the density", "program": "our DFT code", "known_error": "In our tests on over 100 crystals, our DFT code's and VASP's mean charges of an element differed by 0.01 e in the median, and by about 0.3 e at most, in perchlorates, where our DFT code's match a calculation with all the electrons."}, "notes": ["Sites are numbered by element in the order of the structure's list, and are given only where an element's atoms differ by 0.05 e or more.", "A Bader charge is not an oxidation state: in a salt it's usually smaller, and in an alloy it also counts how the atoms share the space.", "Our own script averages the atoms' charges, and gives any maximum of the density on a bond between two like atoms of a non-metal or metalloid to those atoms.", "Electrons between the atoms, as in an electride, count as an atom's unless the density has a maximum there.", "The values leave out spin–orbit coupling."], "caution": "The crystal's structure or ground state is in some doubt; see the notes after the results.", "structure": {"cell": {"a": 4.167, "c": 20.316}, "sites": [["Ag", "3a", 0, 0, 0], ["Te", "3a", 0, 0, 0.2511], ["Te", "3a", 0, 0, 0.4899], ["Se", "3a", 0, 0, 0.7326]], "relaxed_in": "r²SCAN+rVV10", "starting_structure": "a calculated one from the Alexandria database"}, "values": {"mean_charges_e": {"Ag": 0.21, "Te": 0.13, "Se": -0.47}, "charges_of_unlike_sites_e": {"Te1": -0.03, "Te2": 0.29}, "mean_basin_volumes_Å3": {"Ag": 19.4, "Te": 28.7, "Se": 25.0}}, "ground_state": {"method": "r²SCAN+rVV10", "program": "our DFT code", "energy_above_hull_meV_per_atom": 98, "magnetic_order": "none"}, "notes_on_the_results": {"notes": ["The remaining notes are on the crystal's structure and ground state.", "Another structure of this formula, one from Alexandria in space group I4mm, lies 59 meV per atom below the crystal."]}, "run_times": {"this_property": ["Our DFT code, r²SCAN+rVV10 single point with Bader charges (4 atoms, 2,048 k-points): 58 s on 4 vCPUs (Intel Xeon)."]}}